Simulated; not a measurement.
{"formula": "TlTiSbO6", "space_group": "P312", "property": "effective masses", "method": {"name": "r²SCAN without spin–orbit coupling or phonons, as the bare bands' conductivity masses, averaged over each edge's carriers at 300 K", "program": "The DFT code and BoltzTraP2 26.3.1", "known_error": "We have no test on bands as narrow as its holes', whose masses depend strongly on the functional, and whose real carriers often hop as small polarons, while in our tests the electrons' masses of 12 semiconductors were 8% off HSE06's."}, "notes": ["A carrier's mass is the harmonic mean over directions.", "The distance to the next band is the least at one k-point, among the states within 0.1 eV of the edge.", "Spin–orbit coupling on its heavy atoms can change the masses markedly.", "Coordinates of k are in the reciprocal axes of the conventional cell.", "The remaining notes are on the crystal's structure and ground state.", "The gap in r²SCAN is typically 20 to 30% too narrow, by our tests."], "caution": "Some of these results are doubtful; see the notes after them.", "structure": {"cell": {"a": 5.209, "c": 4.699}, "sites": [["Tl", "1a", 0, 0, 0], ["Ti", "1d", "1/3", "2/3", 0.5], ["Sb", "1f", "2/3", "1/3", 0.5], ["O", "6l", 0.0026, 0.3645, 0.2746]], "relaxed_in": "r²SCAN", "starting_structure": "a calculated one, made by putting other elements into a structure from the Materials Project or the Crystallography Open Database and relaxing it with the learned potential PET-OMat"}, "values": {"electron_mass_mₑ": 0.32, "electron_masses_by_direction_mₑ": {"in the ab plane": 0.33, "along c": 0.31}, "electron_density_of_states_mass_mₑ": 0.31, "effective_density_of_conduction_states_at_300_K_per_cm3": 4.4e+18, "conduction_bottom_at": "Γ", "distance_to_the_next_conduction_band_eV": 1.42, "hole_mass_mₑ": 3.8, "hole_masses_by_direction_mₑ": {"in the ab plane": 7.9, "along c": 1.9}, "hole_density_of_states_mass_mₑ": 18, "effective_density_of_valence_states_at_300_K_per_cm3": 1.9e+21, "valence_top_at": "near k = (0.33, 0, 0)", "distance_to_the_next_valence_band_eV": 0.04}, "ground_state": {"method": "r²SCAN", "program": "dft", "energy_above_hull_meV_per_atom": 31, "magnetic_order": "none"}, "notes_on_the_results": {"notes": ["HSE06 puts the valence top near k = (0.33, 0.33, 0.17), so the holes' masses may differ from these."]}, "run_times": {"this_property": ["r²SCAN single point with band energies, 2 runs (9 atoms, 96 k-points): 9 s (bands at 1 k-point) and 18 s (bands at 70 k-points) on 4 vCPUs (Intel Xeon).", "r²SCAN single point with band energies, 4 runs (9 atoms, 96 k-points): from 5 s (bands at 320 k-points) to 14 s (bands at 243 k-points) on 16 vCPUs, summing to 31 s.", "BoltzTraP2, band interpolation and Boltzmann transport (9 atoms, 5 bands, 565 irreducible k-points): 9 s on 4 vCPUs (Intel Xeon).", "Together these used 11 vCPU-minutes."]}}